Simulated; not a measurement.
{"formula": "Y2Ag3MgSe6", "space_group": "C2/m", "property": "optical response and colour of a metal", "method": {"name": "r²SCAN", "program": "dft", "known_error": "In our tests on 21 metals, its reflectance near 633 nm missed the measured one by 4 percentage points in the median, but by 19 to 28 in copper, TiN and AuAl₂, and in an earlier test by 38 in VN."}, "notes": ["The spectrum is that of independent particles, without local fields or spin–orbit coupling. The free electrons' damping isn't calculated, but taken as 0.1 eV. The transitions between bands are smeared by 0.1 eV, and their lifetimes, which would smooth peaks and dips, are left out.", "A reflectance is a flat surface's at normal incidence, and the colour is that of its mirror reflection in daylight. They and ε are means over polarisations. The film is free-standing and has that mean ε, and the sunlight is AM1.5G. The sphere is far smaller than the wavelength, and a value for a range is a mean over photon energy.", "r²SCAN puts the filled d bands of Ag too high, so any transitions from them begin too low, in a true metal by some tenths of an eV.", "The lowest plasmon is taken as the first energy at which ε₁ rises through zero with an ε₂ under 2, or under 5 if that zero is sharp. The strongest peak of energy loss can lie far higher. Over 8 eV ε₁ often grazes zero, so the plasmon can be many eV wide, and another zero could have counted. Its energy hasn't been tested against measurement."], "values": {"unscreened_plasma_energy_of_free_electrons_eV": 2.12, "least_unscreened_plasma_energy_over_polarisations_eV": 0.88, "polarisation_of_plasmon_and_onset": "in the direction in which the crystal conducts best", "lowest_plasmon_eV": 15.51, "interband_onset_eV": null, "reflectance_percent": {"450 nm": 29, "550 nm": 22, "633 nm": 18, "650 nm": 17}, "permittivity_at_633_nm": {"ε1": 6.1, "ε2": 0.61}, "interband_ε2": {"0.5 eV": 14, "0.75 eV": 4.7, "1 eV": 3.3, "1.25 eV": 1.7, "1.5 eV": 0.98, "2 eV": 0.55, "3 eV": 3.9, "5 eV": 9.6}, "colour_CIELAB": {"L*": 53, "a*": -1, "b*": -11, "C*": 11}, "sunlight_absorbed_by_an_opaque_piece_percent": 74, "daylight_through_a_10_nm_film_percent": 83, "width_of_hyperbolic_range_eV": 0.35, "absorption_of_a_small_sphere_in_water_um2_per_um3": {"400 to 700 nm": 3.0, "700 to 1350 nm": 9.3}, "mean_interband_ε2_from_800_to_2500_nm": 4.0}, "structure": {"cell": {"a": 18.77, "b": 4.057, "c": 7.649, "beta": 102.73}, "sites": [["Ag", "2a", 0, 0, 0], ["Ag", "4i", 0.3441, 0, 0.6683], ["Y", "4i", 0.3379, 0, 0.1658], ["Mg", "2c", 0, 0, 0.5], ["Se", "4i", 0.1471, 0, 0.5699], ["Se", "4i", 0.1809, 0, 0.1045], ["Se", "4i", 0.4942, 0, 0.2374]], "relaxed_in": "r²SCAN", "starting_structure": "a calculated one from the Alexandria database"}, "ground_state": {"method": "r²SCAN", "program": "dft", "energy_above_hull_meV_per_atom": 85, "magnetic_order": "none"}, "notes_on_the_results": {"notes": ["The free electrons' plasma energy is 2.12 eV (2.9 at 7° from c, 2.1 along b and 0.9 nearly perpendicular to the bc plane). The plasmon is given for light polarised in the direction in which the crystal conducts best. That polarisation's ε₁ first rises through zero at 1.29 eV, but with an ε₂ of 2.3 that is too damped to count as a plasmon. With such a loss a zero counts only if its width is under a fifth of its energy, and this one's width is 0.33 eV. The lowest zero that is sharp, or has little loss, is the plasmon at 15.51 eV.", "Up to 8 eV, the mean ε₂ of the transitions between bands has a local peak of 10 at 5.7 eV. For light polarised in the direction in which the crystal conducts best, the ε₂ of the transitions between bands is already over 1 at 0.3 eV, the lowest energy that is looked at, so no onset is given. But it falls under 1 higher up. Counting only energies below 5 eV, it stays there longest from 1.65 eV, and that stretch ends at 2.64 eV. A clear window, in which it stays under 1 just above the plasmon, is looked for only where the plasmon lies under 5 eV.", "At 633 nm, depending on the polarisation, the reflectance runs from 14 to 22%, a contrast of 7 points by the unrounded values.", "Between 0.5 and 5 eV, a small sphere of it in water absorbs with its most prominent peak at 1.17 eV, where its cross-section for each volume is 17 μm² per μm³ and ε is −1.8 + 3.2i for the polarisation that absorbs most. By 5 eV that cross-section has risen further, to 31. The sphere's plasmon needs ε₁ near −3.5 and a small ε₂.", "From 0.50 eV to 0.85 eV the crystal is hyperbolic: ε₁ is negative for one polarisation and positive for another, and in both larger in size than ε₂. The loss matters least at 0.68 eV, where ε is −15 + 8.4i at 7° from c and 4.4 + 1.1i nearly perpendicular to the bc plane. Its lower end is set by the positive ε₁, and just beyond it ε is 2.9 + 3.0i at 23° from a. Its upper end is set by the negative ε₁, and just beyond it ε is −6.0 + 6.1i at 6° from c.", "The remaining notes are on the crystal's structure and ground state.", "The ground state's Fermi level lies about 0.4 eV below a gap of about 1.8 eV, with 1 hole between them for every 12 atoms."]}, "run_times": {"this_property": ["r²SCAN single point with independent-particle optics (12 atoms, 240 k-points, 120-point k-mesh for the optics, 183 bands, k·p interpolation between the k-points): 68 s on 16 vCPUs (Intel Xeon)."]}}